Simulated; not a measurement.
{"material": "amorphous P₀.₇Al₀.₃O₂.₂ on GaN", "family": "amorphous insulators on GaN and silicon carbide", "design": {"channel": "GaN", "host": "P", "guest": "Al", "share": 0.3, "nitrogen": 0}, "what": "band alignment of amorphous P₀.₇Al₀.₃O₂.₂ on GaN(0001)", "method": "The line-up is the mean of 10 stacks in r²SCAN, and the insulator's edges are the median of 6 vibrating cells in dielectric-dependent PBE0. All were quenched with the learned potential PET-MAD. The channel's edges are HSE06's, with spin–orbit coupling. The code is our DFT code, but for the channel's lattice and spin–orbit shift and the permittivity, which are VASP's. The interfaces are abrupt, with no interlayer. A stack has a gap if r²SCAN gives it over 0.3 eV at its one k-point. The others are averaged in, and the barriers are unsound if they are the majority. The optical permittivity is from r²SCAN in VASP.", "check_against_measurements": {"summary": "Barriers for holes were compared with 18 photoemission values from three groups, mostly of simple oxides on GaN. A change of insulator within one group's values was 0.63 eV off, against 1.03 eV for predicting no change, but among the metal oxides alone it was hardly better than predicting no change. Barriers for electrons failed the same check (1.6 eV off, no better than no change), and oxynitrides, the interface's own dipole and the other properties are unchecked.", "properties": {"barrier for holes": {"bar": "missed, with an error in a change of 0.63 eV, where 0.5 was allowed and predicting no change gives 1.03", "least_change_taken_as_resolved": "0.65 eV"}}, "failed": {"barrier for electrons": "an error in a change of 1.63 eV, against a bar of 0.50 and 1.60 for predicting no change"}}, "known_limit": "Against 12 measured cases on GaN and SiC, ten of this method's conduction edges were within about 0.8 eV, as often high as low. MgO's was about 3 eV too low, and that of an oxide of Al and Ti 1.5 eV too high. So a change in the barrier for electrons between insulators was no better than predicting none.", "caveats": ["By our own rule, a cell is partly crystallised if its cations' strongest Bragg peak is over half a perfect crystal's. Glassy ones have 0.15 to 0.4 of it, and some lie between.", "The hybrid's gaps of these glasses can miss those of real films by about 2 eV either way. Silica's is 9.9 eV against a measured 8.9 (Afanas'ev and Stesmans, 2000), and MgO's barriers on GaN are 2.3 eV for holes and 0.1 for electrons, against a measured 1.2 and 2.8 (Supardan and colleagues, 2019)."], "percent_of_stacks_with_a_gap": 90.0, "channel_gap_ev": 3.154, "values": {"electron_barrier_ev": 4.581, "hole_barrier_ev": 1.409, "insulator_gap_ev": 9.144, "density_g_cm3": 2.059, "optical_permittivity": 2.005}, "standard_errors_of_sampling": {"electron_barrier_ev": 0.272, "hole_barrier_ev": 0.267, "insulator_gap_ev": 0.234, "density_g_cm3": 0.038, "optical_permittivity": 0.028}, "partly_crystallised_but_counted_with_the_rest": {"stacks": "0 of 10", "cells_of_the_glass": "0 of 6"}, "definitions": "The barrier for holes is the channel's valence edge less the insulator's, and that for electrons is the insulator's conduction edge less the channel's. By our own rule, the glass's valence edge passes over one filled level for every 20 anions, which in oxides usually puts it 0.2 to 0.7 eV under the highest, and with nitrogen can put it further. Its conduction edge passes over up to as many empty levels that are spread over fewer than ten atoms.", "run_times": ["r²SCAN and HSE06 on the channel's crystal in our DFT code (4 atoms): 11 s on 16 vCPUs (Intel Xeon).", "melt, quench and vibrations of the glass with PET-MAD, 6 runs (115 atoms): 2,138 to 3,183 s each on 4 vCPUs (AMD EPYC).", "r²SCAN relaxation of the glass in our DFT code, 6 runs (115 atoms): 130 to 1,609 s each on 16 vCPUs (AMD EPYC, Intel Xeon).", "levels of the glass in our DFT code, once with HSE06 and twice with dielectric-dependent PBE0, 6 runs (115 atoms): 221 to 770 s each on 16 vCPUs (AMD EPYC, Intel Xeon).", "melt and quench of the insulator on the channel with PET-MAD, 10 runs (292 atoms): 754 to 2,223 s each on 16 vCPUs (AMD EPYC, Intel Xeon).", "r²SCAN relaxation of the stack in our DFT code, 10 runs (382 atoms): 511 to 1,239 s each on 16 vCPUs (AMD EPYC, Intel Xeon)."]}